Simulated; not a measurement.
{"formula": "HfTi2NiRh2Al3", "space_group": "Amm2", "property": "orbital make-up of the electronic states", "method": {"name": "r²SCAN, with Löwdin's projections of the states", "program": "our DFT code", "known_error": "In our tests on 61 crystals, our DFT code and VASP agreed within 0.05 eV on a centre and 1 point on a share nine times in ten, but another choice of orbitals often changes a share by 10 to 60% of itself, and typically moves a centre by 0.1 eV, or by 0.3 for an early metal's d and 0.7 for a metal's p."}, "notes": ["Our DFT code projects the states on free atoms' orbitals, made orthogonal by Löwdin's method, and our own script averages over energy, so counts and shares are approximate.", "A shell's centre is the mean energy of the middle 80% of its filled states, over all its element's atoms, and its marks are the means around their 10% and 90% points. Its count includes its share of the bonds, so a formally empty shell has one too.", "Energies are from the Fermi level, and states are counted down to −12 eV, or −17 for Hf 5d, Ti 3d and Al 3p. A shell may have gaps between its marks, so its centre is a mean and needn't be a level. Weight in a distant band can pull a mark far out, and the centre too.", "Densities of states are of both spins, and are converged to about 5%, except beside narrow peaks and in dips. Those at the Fermi level are averaged over about 0.1 eV, so beside a steep edge they take in its tail.", "The rest of the states lies in shells that aren't named, such as most elements' outer s, or in no orbital, as between the atoms. Most metals' empty p shells aren't projected on, so their neighbours' counts and shares take in part of that weight.", "These states are calculated without spin–orbit coupling, which would split Hf 5d."], "structure": {"cell": {"a": 3.106, "b": 12.426, "c": 7.098}, "sites": [["Hf", "2a", 0, 0, 0], ["Ti", "4d", 0, 0.1962, 0.4064], ["Ni", "2a", 0, 0, 0.6085], ["Rh", "4e", 0.5, 0.1696, 0.1076], ["Al", "2b", 0.5, 0, 0.3524], ["Al", "4e", 0.5, 0.133, 0.7305]], "relaxed_in": "r²SCAN", "starting_structure": "a calculated one from the Open Quantum Materials Database"}, "values": {"filled_shells": {"Hf 5d": {"electrons_per_atom": 3.0, "centre_eV": -2.73, "lower_mark_eV": -5.5, "upper_mark_eV": -0.5}, "Ti 3d": {"electrons_per_atom": 2.8, "centre_eV": -2.0, "lower_mark_eV": -4.5, "upper_mark_eV": -0.3}, "Ni 3d": {"electrons_per_atom": 8.9, "centre_eV": -2.31, "lower_mark_eV": -3.5, "upper_mark_eV": -1.0}, "Rh 4d": {"electrons_per_atom": 8.3, "centre_eV": -3.21, "lower_mark_eV": -4.5, "upper_mark_eV": -1.8}, "Al 3p": {"electrons_per_atom": 2.4, "centre_eV": -3.11, "lower_mark_eV": -6.4, "upper_mark_eV": -0.5}}, "states_at_the_fermi_level_per_eV_per_atom": 0.21, "mean_states_per_eV_per_atom_in_ranges_from_the_fermi_level": {"−1.5 to 0 eV": 0.68, "−0.3 to 0 eV": 0.64, "0 to 0.3 eV": 0.23, "0 to 1.5 eV": 0.73}, "shares_at_the_fermi_level_percent": {"Ti 3d": 33, "Al 3p": 24, "Hf 5d": 13, "Ni 3d": 12, "Rh 4d": 11, "the rest": 8}, "states_at_the_fermi_level_per_eV_per_atom_of_its_element": {"Hf 5d": 0.25, "Ti 3d": 0.32, "Ni 3d": 0.23, "Rh 4d": 0.11, "Al 3p": 0.16}}, "ground_state": {"method": "r²SCAN", "program": "our DFT code", "energy_above_hull_meV_per_atom": 47, "magnetic_order": "none"}, "notes_on_the_results": {"notes": ["Within 1.5 eV of the Fermi level the density of states, per eV and atom and averaged over about 0.1 eV, is highest (1.51) at +1.45 eV. Within 1.5 eV of the Fermi level it is lowest (0.18) at +0.10 eV."]}, "run_times": {"this_property": ["Our DFT code, r²SCAN single point with density of states (9 atoms, 396 k-points, 2,541-point k-mesh for the density of states): 41 s on 16 vCPUs (AMD EPYC)."]}}